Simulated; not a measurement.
{"formula": "CaAl3AmO7", "space_group": "P2_1", "property": "electric field gradients and quadrupole couplings", "method": {"name": "r²SCAN", "program": "dft", "known_error": "In our tests on 74 crystals, none a known magnet or with a U, 83 quadrupole couplings lay typically 10% from the measured ones, but small ones can be far off, and in four salts with nearly degenerate d orbitals Fe's Mössbauer splittings were mostly 1.6 to 3 times too large."}, "notes": ["The gradients are for atoms at rest. Vzz is the tensor's principal value of largest size. A coupling is the size of eQVzz/h, for the isotope's tabulated quadrupole moment Q (Stone, IAEA, INDC(NDS)-0833, 2021). A site's number counts its element's sites in the structure's order.", "Spin–orbit coupling is left out, which can move the gradients at and beside Am. In our tests it moved some heavy elements' by next to nothing, and Bi's in Bi₂Se₃ by over half.", "The gradients are those of the magnetic state, whose order, uneven filling of the orbitals or slight distortion can give a site a gradient or an asymmetry that the structure's symmetry forbids. Where it makes a site's atoms differ, the largest is given. An NQR line leaves out the hyperfine field of that order, which would split it.", "The remaining notes are on the crystal's structure and ground state.", "Nearly all the compounds of Am from which the hull is built are copies of like elements' compounds, so a missing competing phase is likelier than usual.", "A partly filled 5f shell has several states in r²SCAN, and a calculation can end in one that is up to 0.1 eV per atom above the lowest, with another gap and another ranking of the magnetic orders. In our tests against measurement, r²SCAN bound trivalent americium too weakly, by about 0.8 eV for each Am atom, and tetravalent by 0.4. So it can make americium divalent where it really isn't.", "The ground state's moments on americium are the spins alone, without the orbital moments that spin–orbit coupling brings. In trivalent americium, the usual kind, the orbital moment cancels the spin, so americium may really have no moment.", "r²SCAN puts the filled 5f levels of americium too high and the empty ones too low, so the real gap may be much wider than r²SCAN's, as it was by 1.5 to 2 eV in our tests of three dioxides.", "With spin–orbit coupling a gap in r²SCAN is usually too narrow, so it needn't be nearer the real one than the gap without.", "r²SCAN can choose the wrong magnetic order, or give one to a crystal that really has none."], "caution": "Some of these results are doubtful; see the notes after them.", "values": {"sites": {"Ca": {"Vzz_1e21_V_per_m2": -3.89, "asymmetry": 0.35, "isotope": "43Ca", "quadrupole_coupling_size_MHz": 3.83, "highest_NQR_line_MHz": 0.811}, "Al1": {"Vzz_1e21_V_per_m2": -1.91, "asymmetry": 0.66, "Vzz_axis": "towards a neighbouring O", "isotope": "27Al", "quadrupole_coupling_size_MHz": 6.78, "highest_NQR_line_MHz": 1.9}, "Al2": {"Vzz_1e21_V_per_m2": -1.85, "asymmetry": 0.38, "Vzz_axis": "towards a neighbouring O", "isotope": "27Al", "quadrupole_coupling_size_MHz": 6.56, "highest_NQR_line_MHz": 1.91}, "Al3": {"Vzz_1e21_V_per_m2": 0.84, "asymmetry": 0.49, "Vzz_axis": "at 79° to its shortest bond (to O)", "isotope": "27Al", "quadrupole_coupling_size_MHz": 2.97, "highest_NQR_line_MHz": 0.852}, "Am": {"Vzz_1e21_V_per_m2": null}, "O1": {"Vzz_1e21_V_per_m2": 1.25, "asymmetry": 0.5, "isotope": "17O", "quadrupole_coupling_size_MHz": 0.775, "highest_NQR_line_MHz": 0.223}, "O2": {"Vzz_1e21_V_per_m2": 1.39, "asymmetry": 0.72, "isotope": "17O", "quadrupole_coupling_size_MHz": 0.861, "highest_NQR_line_MHz": 0.239}, "O3": {"Vzz_1e21_V_per_m2": -0.62, "asymmetry": 0.74, "isotope": "17O", "quadrupole_coupling_size_MHz": 0.384, "highest_NQR_line_MHz": 0.106}, "O4": {"Vzz_1e21_V_per_m2": -1.62, "asymmetry": 0.37, "isotope": "17O", "quadrupole_coupling_size_MHz": 1.01, "highest_NQR_line_MHz": 0.294}, "O5": {"Vzz_1e21_V_per_m2": -1.17, "asymmetry": 0.76, "isotope": "17O", "quadrupole_coupling_size_MHz": 0.721, "highest_NQR_line_MHz": 0.199}, "O6": {"Vzz_1e21_V_per_m2": 0.72, "asymmetry": 0.98, "isotope": "17O", "quadrupole_coupling_size_MHz": 0.449, "highest_NQR_line_MHz": 0.119}, "O7": {"Vzz_1e21_V_per_m2": -1.71, "asymmetry": 0.89, "isotope": "17O", "quadrupole_coupling_size_MHz": 1.06, "highest_NQR_line_MHz": 0.285}}}, "structure": {"cell": {"a": 5.119, "b": 7.744, "c": 7.752, "beta": 89.94}, "sites": [["Ca", "2a", 0.0231, 0, 0.4214], ["Al", "2a", 0.4566, 0.486, 0.8895], ["Al", "2a", 0.4641, 0.1985, 0.6029], ["Al", "2a", 0.4981, 0.3415, 0.2418], ["Am", "2a", 0.0047, 0.6807, 0.0933], ["O", "2a", 0.1978, 0.6972, 0.3814], ["O", "2a", 0.2048, 0.9794, 0.1009], ["O", "2a", 0.2886, 0.4204, 0.0797], ["O", "2a", 0.3064, 0.6874, 0.8615], ["O", "2a", 0.307, 0.0086, 0.676], ["O", "2a", 0.3161, 0.3554, 0.7331], ["O", "2a", 0.3215, 0.2349, 0.4016]], "relaxed_in": "r²SCAN", "starting_structure": "a guess, made by putting other elements into another crystal's structure, with its cell estimated from like compounds, by learned potentials and a fit to DFT's volumes"}, "ground_state": {"method": "r²SCAN", "program": "dft", "energy_above_hull_meV_per_atom": 20, "magnetic_order": "ferromagnetic", "kind_of_order_is_decided_in_this_method": false}, "notes_on_the_results": {"notes": ["In 10²¹ V/m², Vzz comes out as −40.9 (asymmetry 0.17) at Am. That isn't given as a value, since the f shell may be partly filled, and this calculation can't be relied on for which of its orbitals are filled.", "By Löwdin's projections, Al1's p orbital along the axis of Vzz holds 0.44 electrons, and the two across it 0.40 each on average; Al2's p orbital along the axis of Vzz holds 0.44 electrons, and the two across it 0.41 each on average; Al3's p orbital along the axis of Vzz holds 0.40 electrons, and the two across it 0.41 each on average. These counts move charge from anions to cations, so they compare only between sites with like neighbours, and to about 0.03 electron. In our tests an imbalance of under 0.2 electron followed the gradient poorly.", "Where the asymmetry is near 1, Vzz's sign and axis say little.", "The remaining notes are on the crystal's structure and ground state.", "The magnetic order is undecided, since the lowest states are too close to rank with confidence."]}, "run_times": {"this_property": ["r²SCAN single point with electric field gradients (24 atoms, 128 k-points, spin-polarised): 2.6 min on 16 vCPUs (Intel Xeon).", "r²SCAN single point (24 atoms, 128 k-points, spin-polarised): 2.3 min on 16 vCPUs (Intel Xeon).", "Together these used 78 vCPU-minutes."]}}